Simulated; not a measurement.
{"series": "Capture at the levels of Ge_Al–v_Al in α-Al₂O₃", "what_changes": "the charge", "about": "These values are gathered from the members' own records, and the series may have further members that aren't given here. A pair of members is compared in the methods that have both. The methods disagree on it if two put it in opposite orders, each by more than any stated margin, and it's otherwise too close to tell if one is within that margin. Signs are counted likewise. A percentage is null where the mean size is within the margin. Agreement between methods doesn't show that they're right.", "quantities": [{"quantity": "the level above the valence band, in eV", "methods_and_checks": ["DFT, in supercells of 120 to 224 sites, with the screened hybrid HSE06, r²SCAN with 1/ε∞ of exact exchange (DD-r²SCAN), the middle-range hybrid HISS and plain r²SCAN. Each has its own band edges and its own curves, along the line between the two charges' minima. A small v is a vacancy. HSE06's levels passed their lab check, missing 55 measured ones, mostly in Si, Ge and GaN, by 0.13 eV on average (10% of the gap), while HISS's and r²SCAN's failed it. HSE06's differences within a host missed by 0.14 eV, nearly their own mean size, its only three in oxides were about 0.4 eV too shallow, and no gate oxide or silicon nitride was checked."], "members": [{"member": "(+1/0)", "note": "Its own record has further notes.", "HSE06": 1.21, "DD-r²SCAN": 2.3, "HISS": 1.76, "r²SCAN": 0.39}, {"member": "(-1/-2)", "note": "Its own record has further notes.", "HSE06": 1.63, "DD-r²SCAN": 2.72, "HISS": 2.17}]}, {"quantity": "the mean of the two charges' relaxation energies, in eV", "methods_and_checks": ["DFT, in supercells of 120 to 224 sites, with the screened hybrid HSE06, r²SCAN with 1/ε∞ of exact exchange (DD-r²SCAN), the middle-range hybrid HISS and plain r²SCAN. Each has its own band edges and its own curves, along the line between the two charges' minima. A small v is a vacancy. These missed their lab check: 20 in HSE06, mostly in GaN, were too large by 0.17 eV on average (53% of their mean), as an offset and not a factor, though changes within a host were good to 28%."], "members": [{"member": "(+1/0)", "note": "Its own record has further notes. In HSE06, DD-r²SCAN and HISS Ge_Al–v_Al(0) changes its electronic state on the way to the conduction band, probably as its remaining hole hops to the carrier's atom.", "DD-r²SCAN": 1.55, "HISS": 1.55, "r²SCAN": 0.71}, {"member": "(-1/-2)", "note": "Its own record has further notes.", "HSE06": 1.32, "DD-r²SCAN": 1.65, "HISS": 1.64, "r²SCAN": 0.78}]}, {"quantity": "the classical barrier to capturing a hole, in eV, where the level is in the gap and the curves give one under 2.5", "methods_and_checks": ["DFT, in supercells of 120 to 224 sites, with the screened hybrid HSE06, r²SCAN with 1/ε∞ of exact exchange (DD-r²SCAN), the middle-range hybrid HISS and plain r²SCAN. Each has its own band edges and its own curves, along the line between the two charges' minima. A small v is a vacancy. These missed their lab check: half of 16 in HSE06 were 0.12 to 2.3 eV where the measured activation energy is under 0.09, so a high one doesn't show that the real capture is slow."], "members": [{"member": "(+1/0)", "note": "Its own record has further notes. DD-r²SCAN's and HISS's rest on an extended curve.", "HSE06": 0.0, "DD-r²SCAN": 0.08, "HISS": 0.0, "r²SCAN": 0.03}, {"member": "(-1/-2)", "note": "Its own record has further notes. HSE06's, DD-r²SCAN's, HISS's and r²SCAN's rest on an extended curve.", "HSE06": 0.05, "HISS": 0.08, "r²SCAN": 0.06}]}]}